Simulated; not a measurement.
{"series": "Cl adatoms on faces of Ta", "what_changes": "the face", "about": "These values are gathered from the members' own records, and the series may have further members that aren't given here. A pair of members is compared in the methods that have both. The methods disagree on it if two put it in opposite orders, each by more than any stated margin, and it's otherwise too close to tell if one is within that margin. Signs are counted likewise. A percentage is null where the mean size is within the margin. Agreement between methods doesn't show that they're right.", "quantities": [{"quantity": "barrier for hopping, in the easiest direction, in eV", "methods_and_checks": ["Plane-wave PAW in the DFT code. Sites and paths were searched on a learned potential that was corrected to each member's first method, and were converged in every semilocal one, while any hybrid's values are single points. A barrier for hopping is the highest saddle on the lowest route that was found from the adatom's lowest site to a copy of it, less that site's energy. On flat faces, mostly of metals, r²SCAN+rVV10's barriers have a median error of 26% against 87 measurements, which misses our mark of 20%."], "members": [{"member": "Ta(100)", "r²SCAN+rVV10": 0.221, "PBEsol": 0.248, "RPBE": 0.121}, {"member": "Ta(110)", "r²SCAN+rVV10": 0.39, "PBEsol": 0.37, "RPBE": 0.272}], "agreement": {"margin": 0.02, "all methods": {"on_each_member's_sign": {"agree": 2, "disagree": 0}, "on_each_pair's_order": {"agree": 1, "disagree": 0}}, "PBEsol against r²SCAN+rVV10": {"on_each_member's_sign": {"agree": 2, "disagree": 0}, "on_each_pair's_order": {"agree": 1, "disagree": 0}, "mean_difference": 0.0035, "mean_absolute_difference_as_percent_of_the_mean_size": 7.7, "mean_absolute_difference_in_changes_between_members_as_percent_of_their_mean_size": 27.8}, "RPBE against r²SCAN+rVV10": {"on_each_member's_sign": {"agree": 2, "disagree": 0}, "on_each_pair's_order": {"agree": 1, "disagree": 0}, "mean_difference": -0.109, "mean_absolute_difference_as_percent_of_the_mean_size": 35.7, "mean_absolute_difference_in_changes_between_members_as_percent_of_their_mean_size": 10.7}}}, {"quantity": "adsorption energy, in eV", "methods_and_checks": ["Plane-wave PAW in the DFT code. Sites and paths were searched on a learned potential that was corrected to each member's first method, and were converged in every semilocal one, while any hybrid's values are single points. An adsorption energy is from the clean slab and the free atom, and is negative where the atom binds. Against 26 measured adsorption energies of metal atoms, nearly all on metals, r²SCAN+rVV10's median error is 26% (0.53 eV; always guessing the measured median gives 15%), and it binds too strongly in 21. That misses our mark of 10%."], "members": [{"member": "Ta(100)", "r²SCAN+rVV10": -4.864, "PBEsol": -4.831, "RPBE": -4.259}, {"member": "Ta(110)", "r²SCAN+rVV10": -5.113, "PBEsol": -5.056, "RPBE": -4.305}], "agreement": {"margin": 0.02, "all methods": {"on_each_member's_sign": {"agree": 2, "disagree": 0}, "on_each_pair's_order": {"agree": 1, "disagree": 0}}, "PBEsol against r²SCAN+rVV10": {"on_each_member's_sign": {"agree": 2, "disagree": 0}, "on_each_pair's_order": {"agree": 1, "disagree": 0}, "mean_difference": 0.045, "mean_absolute_difference_as_percent_of_the_mean_size": 0.9, "mean_absolute_difference_in_changes_between_members_as_percent_of_their_mean_size": 9.6}, "RPBE against r²SCAN+rVV10": {"on_each_member's_sign": {"agree": 2, "disagree": 0}, "on_each_pair's_order": {"agree": 1, "disagree": 0}, "mean_difference": 0.707, "mean_absolute_difference_as_percent_of_the_mean_size": 14.2, "mean_absolute_difference_in_changes_between_members_as_percent_of_their_mean_size": 81.5}}}]}